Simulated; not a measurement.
{"formula": "NdPO4", "space_group": "P2_1/c", "property": "the electronic and static permittivities, Born charges and optical vibrations at Γ", "method": {"name": "the dielectric response, starting from the crystal as relaxed in revPBE+D3", "program": "our DFT code", "run_in": "revPBE+D3", "as_run": ["Our DFT code calculated the response to a field and the vibrations at Γ by perturbation theory in revPBE+D3, for the relaxed crystal."], "by_quantity": ["birefringence: revPBE+D3, of the electrons alone, at long wavelengths; in size", "refractive index: revPBE+D3, of the electrons alone, at long wavelengths"], "in_general": "Perturbation theory gives the electronic permittivity and, except in most magnets, the Born charges. Where it can't take the ground state's functional, another stands in. Harmonic vibrations give the ions' part. Against measurements, r²SCAN's electronic permittivity was typically 5% off (HSE06's 2%), at worst 31% high or 66% low, and the top frequency 3%. Across 120 crystals, r²SCAN's static permittivity was typically 4% off below 20, and 21% above. Our DFT code gives the electrons' response and force constants. A repeat uses VASP. Our own scripts take slopes where runs give only forces or Berry phases, impose symmetry and sum rules, find the modes, and apply Gonze and Lee's formulas.", "caveats": ["Our PAW files hold the 4f electrons of Nd in the core, as those of a trivalent ion, so its 4f moments and levels are left out unless a method treats that shell by name."]}, "notes": ["Our DFT code calculated the response to a field and the vibrations at Γ by perturbation theory in revPBE+D3, for the relaxed crystal."], "structure": {"cell": {"a": 6.43, "b": 6.995, "c": 8.175, "beta": 126.25}, "sites": [["Nd", "4e", 0.1825, 0.1572, 0.2816], ["P", "4e", 0.3114, 0.6618, 0.1978], ["O", "4e", 0.1194, 0.666, 0.6184], ["O", "4e", 0.1913, 0.5044, 0.2518], ["O", "4e", 0.3377, 0.6038, 0.0273], ["O", "4e", 0.409, 0.2108, 0.1225]], "relaxed_in": "revPBE+D3", "starting_structure": "a measured one from the Crystallography Open Database"}, "values": {"electronic_permittivity": 3.51, "static_permittivity": 11.7, "refractive_index": 1.873, "birefringence": 0.077, "lowest_optical_vibration_at_Γ_in_cm⁻¹": 84, "highest_vibration_at_Γ_without_the_longitudinal_shift_in_cm⁻¹": 1064, "highest_vibration_at_Γ_with_the_longitudinal_shift_in_cm⁻¹": 1139}, "notes_on_the_results": {"notes": ["Electronic permittivity ε∞, with the ions held: 3.41 along b, and from 3.42 to 3.70 in the plane of a and c, with a mean of 3.51. Well below the gap and above the vibrations, the mean gives a refractive index of 1.873, and the birefringence is 0.077.", "Born charges in e, as means over directions: Nd +4.16, P +3.56 (principal values +3.22, +3.33 and +4.13), O1 −1.96 (principal values −2.62, −1.76 and −1.50), O2 −1.94 (principal values −2.88, −1.91 and −1.03), O3 −1.93 (principal values −2.74, −1.84 and −1.21), O4 −1.89 (principal values −2.71, −1.96 and −1.01).", "Static permittivity, with the ions free and the cell held: 10.3 along b, and from 10.9 to 13.8 in the plane of a and c, with a mean of 11.7. Of the 8.16 that the ions add to the mean, 1.48 comes from the vibration at 199 cm⁻¹ (kinetic energy 55% O and 39% Nd), 1.14 from that at 178 cm⁻¹ (67% O and 24% Nd) and 1.11 from that at 157 cm⁻¹ (70% O and 21% Nd). The lowest vibration that adds 0.1 or more is at 90 cm⁻¹ (83% Nd and 13% O), and adds 0.13. The polar vibrations' mean frequency, weighted by what each adds and taken over inverse squares, is 179 cm⁻¹.", "Optical vibrations at Γ, without the longitudinal shift, run from 84 to 1064 cm⁻¹, and number 69. The lowest one's kinetic energy is 73% Nd and 23% O, and the highest one's 58% O and 41% P. With the field that a long polar wave brings, the highest frequency in any direction is 1139 cm⁻¹."]}, "run_times": {"this_calculation": ["Our DFT code, revPBE+D3 DFPT Γ-point phonons, permittivity and Born charges with their ground state (24 atoms, 36 k-points): 2.5 min on 16 vCPUs (AMD EPYC)."]}}